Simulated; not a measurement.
{"formula": "Co4Ni4Ir", "space_group": "I4/mmm", "property": "electric field gradients and quadrupole couplings", "method": {"name": "r²SCAN", "program": "dft", "known_error": "In our tests on 74 crystals, none a known magnet or with a U, 83 quadrupole couplings lay typically 10% from the measured ones, but small ones can be far off, and in four salts with nearly degenerate d orbitals Fe's Mössbauer splittings were mostly 1.6 to 3 times too large."}, "notes": ["Spin–orbit coupling is left out, which can move the gradients at and beside Ir. In our tests it moved some heavy elements' by next to nothing, and Bi's in Bi₂Se₃ by over half.", "The gradients are those of the magnetic state, whose order, uneven filling of the orbitals or slight distortion can give a site a gradient or an asymmetry that the structure's symmetry forbids.", "The remaining notes are on the crystal's structure and ground state.", "r²SCAN puts the magnetic metals Cr, Fe and Co too low in energy beside many of their compounds, so one that has been made can seem unstable, most of all where that element is among its competing phases.", "The magnetic orders were compared without spin–orbit coupling, which is strong on Ir, and can change which is lowest.", "r²SCAN can give a metal moments that are too large, or that the real one lacks, and can choose the wrong order."], "caution": "Some of these results are doubtful; see the notes after them.", "values": {"sites": null}, "structure": {"cell": {"a": 7.461, "c": 3.59}, "sites": [["Co", "8i", 0.3397, 0, 0], ["Ni", "8h", 0.3298, 0.3298, 0], ["Ir", "2a", 0, 0, 0]], "relaxed_in": "r²SCAN", "starting_structure": "a calculated one from the Alexandria database"}, "ground_state": {"method": "r²SCAN", "program": "dft", "energy_above_hull_meV_per_atom": 26, "magnetic_order": "ferromagnetic"}, "notes_on_the_results": {"notes": ["The gradients are for atoms at rest. Vzz is the tensor's principal value of largest size, in 10²¹ V/m², and η its asymmetry. C_Q is the size of eQVzz/h, for ¹⁹¹Ir, which has spin 3/2 and Q = +816 mb (Stone, IAEA, INDC(NDS)-0833, 2021). None is given as a value, since a gradient at Ir didn't settle.", "The gradient at Ir didn't settle, since its Vzz of about −0.18 changes by 0.06 on a coarser mesh of k-points.", "Vzz at other sites: Co +2.78, Ni +1.45.", "At another element's site that isn't called unsure, a coarser mesh of k-points may change the gradient by up to a quarter, or by 0.04 × 10²¹ V/m² where it is small."]}, "run_times": {"this_property": ["r²SCAN single point with electric field gradients, 2 runs (9 atoms, spin-polarised, 800 eV cutoff): 93 s (2,187 k-points) and 3.2 min (3,993 k-points) on 16 vCPUs (AMD EPYC)."]}}